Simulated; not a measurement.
{"formula": "Sc2HfZrP4", "space_group": "P2/m", "property": "electric field gradients and quadrupole couplings", "method": {"name": "r²SCAN", "program": "dft", "known_error": "In our tests on 74 crystals, 83 quadrupole couplings of various elements lay typically 10% from the measured ones, and within 25% four times in five, though small ones can be far off."}, "notes": ["The gradients are for atoms at rest. Vzz is the tensor's principal value of largest size. A coupling is the size of eQVzz/h, for the isotope's tabulated quadrupole moment Q (Stone, IAEA, INDC(NDS)-0833, 2021). A site's number counts its element's sites in the structure's order.", "Spin–orbit coupling is left out, which can move the gradients at and beside Hf. In our tests it moved some heavy elements' by next to nothing, and Bi's in Bi₂Se₃ by over half."], "caution": "Some of these results are doubtful; see the notes after them.", "values": {"sites": {"Sc1": {"Vzz_1e21_V_per_m2": 0.37, "asymmetry": 0.11, "Vzz_axis": "at 48° to its shortest bond (to P)", "isotope": "45Sc", "quadrupole_coupling_size_MHz": 1.99, "highest_NQR_line_MHz": 0.425}, "Sc2": {"Vzz_1e21_V_per_m2": 0.33, "asymmetry": 0.14, "Vzz_axis": "at 52° to its shortest bond (to P)", "isotope": "45Sc", "quadrupole_coupling_size_MHz": 1.75, "highest_NQR_line_MHz": 0.374}, "Hf": {"Vzz_1e21_V_per_m2": -2.58, "asymmetry": 0.17, "isotope": "177Hf", "quadrupole_coupling_size_MHz": 210, "highest_NQR_line_MHz": 44.9}, "Zr": {"Vzz_1e21_V_per_m2": -1.06, "asymmetry": 0.19, "isotope": "91Zr", "quadrupole_coupling_size_MHz": 4.53, "highest_NQR_line_MHz": 1.35}, "P1": {"Vzz_1e21_V_per_m2": -0.19, "asymmetry": 0.58}, "P2": {"Vzz_1e21_V_per_m2": 0.19, "asymmetry": 0.65}}}, "structure": {"cell": {"a": 6.457, "b": 3.727, "c": 6.485, "beta": 109.37}, "sites": [["Sc", "1a", 0, 0, 0], ["Sc", "1e", 0.5, 0.5, 0], ["Hf", "1f", 0, 0.5, 0.5], ["Zr", "1g", 0.5, 0, 0.5], ["P", "2m", 0.2474, 0, 0.7485], ["P", "2n", 0.2479, 0.5, 0.25]], "relaxed_in": "r²SCAN", "starting_structure": "a calculated one from the Alexandria database"}, "ground_state": {"method": "r²SCAN", "program": "dft", "energy_above_hull_meV_per_atom": 11, "magnetic_order": "none"}, "notes_on_the_results": {"notes": ["At Hf, Zr, P1 and P2, a coarser mesh of k-points may change the gradient by up to a quarter, or by 0.04 × 10²¹ V/m² where it is small."]}, "run_times": {"this_property": ["r²SCAN single point with electric field gradients, 2 runs (8 atoms): 20 s (1,260 k-points) and 33 s (2,662 k-points) on 16 vCPUs (AMD EPYC)."]}}